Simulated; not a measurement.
{"formula": "Ca3Mg4Pd4", "space_group": "Immm", "property": "relaxed structure and formation energy", "method": {"name": "r²SCAN", "program": "dft", "known_error": "On alloys and other crystals with few anions or none in our tests, it missed measured formation enthalpies by 0.05 eV per atom and volumes by 1.5% on average. Its competing phases and elements may have used any of our builds. Put on one zero, their energies agreed within 0.13 meV per atom in nine of ten, but about one magnetic run in fifty ended in another state."}, "notes": ["A learned potential took the relaxation's first steps, and DFT finished it. No distortion of lower symmetry was looked for, except any that an order of spins or orbitals brings, so the crystal may be unstable against one.", "The hull is built from a list of measured and predicted phases of these elements, in the same method. Most of those were relaxed by a learned potential and then loosely by DFT, which in a few left the potential's cell as it was.", "In our tests the cohesive energies of 22 transition metals missed by 0.4 eV per atom on average, and a compound carries its elements' errors in proportion.", "The states at the Fermi level are averaged over about 0.1 eV.", "A label such as Ca1 counts that element's sites, in the structure's order.", "The formation energy is relative to fcc Ca, hcp Mg and fcc Pd (ferromagnetic in r²SCAN, unlike the real metal; the moments lower that metal by about 10 meV per Pd atom).", "Our list of phases has no other structure of this formula, so none was compared."], "structure": {"cell": {"a": 4.225, "b": 7.854, "c": 14.369}, "sites": [["Ca", "2a", 0, 0, 0], ["Ca", "4j", 0.5, 0, 0.383], ["Mg", "8l", 0, 0.3064, 0.327], ["Pd", "4h", 0, 0.1773, 0.5], ["Pd", "4i", 0, 0, 0.2264]], "relaxed_in": "r²SCAN", "before_relaxation": {"source": "a calculated one from the Alexandria database", "space_group": "Immm", "cell": {"a": 4.224, "b": 7.889, "c": 14.556}, "sites": [["Ca", "2a", 0, 0, 0], ["Ca", "4j", 0.5, 0, 0.3834], ["Mg", "8l", 0, 0.3059, 0.3272], ["Pd", "4h", 0, 0.1802, 0.5], ["Pd", "4i", 0, 0, 0.2268]]}}, "values": {"formation_energy_eV_per_atom": -0.571, "energy_above_hull_meV_per_atom": 49, "cohesive_energy_eV_per_atom": 3.25, "band_gap_eV": 0.0, "states_at_fermi_level_per_eV_per_atom": 0.4, "unenhanced_sommerfeld_coefficient_mJ_per_K2_per_mol_of_atoms": 0.93, "density_g_per_cm3": 4.48, "volume_Å3_per_atom": 21.67, "magnetic_order": "none", "dimensions_of_bonding": 3, "is_polar": false, "nearest_neighbours_Å": {"Mg–Pd": 2.68, "Ca–Pd": 3.04}, "neighbours": {"Ca1": "6 Pd (2 at 3.25 and 4 at 3.30 Å) and 8 Mg at 3.60 Å", "Ca2": "6 Pd (4 at 3.04 and 2 at 3.09 Å), 6 Mg (4 at 3.30 and 2 at 3.38 Å) and 1 Ca at 3.36 Å", "Mg": "4 Pd (1 at 2.68, 2 at 2.71 and 1 at 2.81 Å), 3 Mg (1 at 3.04 and 2 at 3.19 Å) and 5 Ca (2 at 3.30, 1 at 3.38 and 2 at 3.60 Å)", "Pd1": "2 Mg at 2.68 Å, 1 Pd at 2.78 Å and 6 Ca (4 at 3.04 and 2 at 3.30 Å)", "Pd2": "6 Mg (4 at 2.71 and 2 at 2.81 Å) and 3 Ca (2 at 3.09 and 1 at 3.25 Å)"}, "lowest_mixture_of_other_formulas": [{"formula": "CaMgPd", "space_group": "Pnma", "share_of_atoms": 0.818, "formation_energy_eV_per_atom": -0.6, "structure_is_from": "the Materials Project"}, {"formula": "MgPd", "space_group": "Pm-3m", "share_of_atoms": 0.182, "formation_energy_eV_per_atom": -0.717, "structure_is_from": "the Materials Project"}], "energy_above_that_mixture_meV_per_atom": 49}, "notes_on_the_results": {"notes": ["No lower state came from starting with parallel spins."]}, "run_times": {"relaxation_and_ground_state": ["The learned potential PET-MAD, first guess at the structure, which DFT may not use (11 atoms): 10 s on 4 vCPUs (AMD EPYC).", "r²SCAN single point, 4 runs (11 atoms): from 13 s (135 k-points, light settings) to 21 s (135 k-points, spin-polarised, light settings) on 4 vCPUs (AMD EPYC), summing to 72 s.", "r²SCAN single point (11 atoms, 432 k-points): 12 s on 16 vCPUs (AMD EPYC).", "r²SCAN relaxation (11 atoms, 192 k-points, 5 steps): 12 s on 16 vCPUs (AMD EPYC).", "r²SCAN single point with band energies (11 atoms, 192 k-points, bands at 176 k-points): 15 s on 16 vCPUs (AMD EPYC).", "Together these used 16 vCPU-minutes."]}}